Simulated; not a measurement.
{"reaction": "LaH3 → LaH2 + H", "what": "Loss of H from lanthanum trihydride as a radical, in the gas", "about": "Each species is calculated as one uncharged molecule in vacuum, in its lowest form found, whatever its form in a real solid, liquid or vapour. Molecules are chosen to fill series, and some have never been made.", "series": ["Loss of H from MH3 as a radical, in the gas", "Loss of X from LaX3 as a radical, in the gas", "Loss of H from LaHZ2 as a radical, in the gas"], "method": {"program": "The DFT code, in Gaussian basis sets, with all electrons and scalar relativity (X2C).", "structures": "Shapes, conformers and spins were searched with the learned potential OrbMol-v2. The lowest few of each spin were then relaxed in PBE0-D3(BJ), which also gave the harmonic vibrations. That used x2c-TZVPPall on C and H, and the energies' basis on other atoms.", "energies": "Single points on those structures, each with a search for lower electronic states, in x2c-TZVPPall (quadruple zeta from K on) with added diffuse functions, and with no counterpoise correction. Open shells are unrestricted, and so is a singlet where that lowers it. Each species has the spin that is lowest in ωB97M-V, which is the main method. ωB97M(2) is a double hybrid. Its second-order term can fail badly for a partly filled d shell, above all in the first row.", "CCSD(T)": "On restricted Hartree–Fock orbitals, in x2c-TZVPPall, plus MP2's change on going to x2c-QZVPPall with added diffuse functions. Hf to Hg instead have cc-pwCVTZ-PP and cc-pwCVQZ-PP, with core potentials. The valence is correlated, with any shells just under it, and the rest is frozen. It isn't extrapolated to a complete basis.", "thermal_terms": "An ideal gas at 1 bar, of rigid rotors with PBE0-D3(BJ)'s unscaled harmonic vibrations. The entropy of modes under about 100 cm⁻¹ is damped by Grimme's formula. Only one conformer counts, so entropies and free energies of floppy molecules are rough. All the methods share these terms, and the spin–orbit shift.", "charges_and_bond_orders": "Intrinsic charges and spin populations come from the DFT code's own form of intrinsic atomic orbitals, and bond orders are Wiberg–Mayer indices in similar orbitals.", "spin_orbit_coupling": "Its shift is that of self-consistent two-component PBE0, in a triple-zeta basis with spin–orbit core potentials on heavy atoms. A light degenerate radical has its first-order lowering instead, and a free F, Cl or Br atom has its hydride's shift plus that lowering (an atom's from the DFT code's built-in PBE atom)."}, "check_against_measurements": "This reaction counts as unchecked, as the check had too few cases like it. On 30 measured transition metals' bond enthalpies (nearly all to F, Cl or methyl, and none of them to Zr or Hf), ωB97M-V is off by a mean of 18 kJ/mol (4.8%), and passes the marks that were set beforehand.", "check_of_the_search": "Of 139 random reactions that were searched again, with 2.5 times the effort and other random starts, 0 of 263 species and 2 of 32 saddles came out over 4 kJ/mol lower. The largest fall in a barrier was 41 kJ/mol (13%). The reaction enthalpies moved by a mean of 0.1 kJ/mol (0.04%). That leaves out 1 whose repeat hadn't ended.", "products_less_reactants": {"enthalpy_at_298_K_kJ_per_mol": {"ωB97M-V": 298.8, "PBE0-D3(BJ)": 278.9, "r²SCAN-D4": 281.4, "ωB97M(2)": 285.6, "CCSD(T)": 289.4}, "agreement": "The 5 values agree on its sign. They span 20 kJ/mol, or 7% of ωB97M-V's.", "its_parts_kJ_per_mol": {"ωB97M-V electronic energy": 307.4, "spin–orbit shift": 0.0, "PBE0-D3(BJ) zero-point energy": -13.2, "heating to 298 K": 4.7}, "PBE0-D3(BJ)_entropy_at_298_K_J_per_mol_K": 110, "ωB97M-V_Gibbs_energy_at_1_bar_kJ_per_mol": {"298 K": 266, "500 K": 244, "700 K": 221}, "D3(BJ)_dispersion's_part_of_PBE0's_value_kJ_per_mol": 0.4}, "the_broken_bond_in_PBE0-D3(BJ)": {"ligand": "H", "distances_Å": {"La–H": 2.088}, "bond_order": 0.9, "relaxed_force_constant_N_per_m": 107, "ligand's_intrinsic_charge_e": -0.34, "ligand's_Bader_charge_e": -0.63, "electronic_energy_to_part_the_unrelaxed_fragments_kJ_per_mol": 287, "their_relaxation_afterwards_kJ_per_mol": {"the rest": 0, "the ligand": 0}}, "ceilings_on_the_rate": {"method": "A rough ceiling, as no path was searched: the equilibrium constant, times the rate at which the two products would rejoin if every collision of hard spheres 5 Å across did so, and at most kT/h. A barrier to rejoining, a change of spin or the need to line up makes the real rate lower, perhaps by powers of ten. It's the forward rate alone, in the high-pressure limit, so a small molecule at a reactor's pressure can be far slower, and a surface far faster. The rates aren't checked against measurements, and an error of 10 kJ/mol changes one 8-fold at 300 °C. The methods share their entropies, whose error can be tenfold too, and isn't in the spread.", "200 °C": {"log10_of_the_rate_per_s": {"ωB97M-V": -16.6, "PBE0-D3(BJ)": -14.4, "r²SCAN-D4": -14.7, "ωB97M(2)": -15.2, "CCSD(T)": -15.6}, "spread_across_methods_in_powers_of_ten": 2.2, "in_ωB97M-V": {"set_by": "the products' parting", "ΔH_kJ_per_mol": 300, "log10_of_the_prefactor_of_exp(−ΔH/RT)_per_s": 16.5}}, "300 °C": {"log10_of_the_rate_per_s": {"ωB97M-V": -10.9, "PBE0-D3(BJ)": -9.1, "r²SCAN-D4": -9.3, "ωB97M(2)": -9.7, "CCSD(T)": -10.1}, "spread_across_methods_in_powers_of_ten": 1.8, "in_ωB97M-V": {"set_by": "the products' parting", "ΔH_kJ_per_mol": 300, "log10_of_the_prefactor_of_exp(−ΔH/RT)_per_s": 16.5}}, "400 °C": {"log10_of_the_rate_per_s": {"ωB97M-V": -6.9, "PBE0-D3(BJ)": -5.3, "r²SCAN-D4": -5.5, "ωB97M(2)": -5.9, "CCSD(T)": -6.1}, "spread_across_methods_in_powers_of_ten": 1.5, "in_ωB97M-V": {"set_by": "the products' parting", "ΔH_kJ_per_mol": 300, "log10_of_the_prefactor_of_exp(−ΔH/RT)_per_s": 16.4}}}, "species": [{"species": "LaH3", "name": "lanthanum trihydride", "formula": "H3La", "spin": "singlet", "starts_relaxed": {"by the learned potential": 16, "by DFT, until clearly higher": 3}, "in_PBE0-D3(BJ)": {"bonds_to_the_centre": [{"ligand": "H", "count": 3, "distances_Å": {"La–H": 2.088}, "bond_order": 0.9, "relaxed_force_constant_N_per_m": 107, "ligand's_intrinsic_charge_e": -0.34}], "angles_degrees": {"H–La–H": [112]}, "centre's_charge_e": {"intrinsic": 1.02, "Bader": 1.9}, "dipole_moment_D": 4.4, "highest_filled_level_eV": -6.7, "orbital_gap_eV": 4.85, "zero_point_energy_kJ_per_mol": 32.3, "entropy_at_298_K_J_per_mol_K": 248, "strongest_harmonic_infrared_bands_[cm⁻¹,km/mol]": [[304, 508], [516, 246], [1326, 2284], [1412, 116]], "atoms_Å": "La 0.000 0.000 0.000; H -0.195 -0.584 -1.995; H 1.987 0.389 0.509; H -0.886 -1.373 1.300"}}, {"species": "LaH2", "name": "lanthanum dihydride", "formula": "H2La", "spin": "doublet", "⟨S²⟩_in_ωB97M-V": 0.751, "starts_relaxed": {"by the learned potential": 8, "by DFT, until clearly higher": 3}, "in_PBE0-D3(BJ)": {"bonds_to_the_centre": [{"ligand": "H", "count": 2, "distances_Å": {"La–H": 2.064}, "bond_order": 0.92, "relaxed_force_constant_N_per_m": 111, "ligand's_intrinsic_charge_e": -0.31}], "angles_degrees": {"H–La–H": [111]}, "centre's_charge_e": {"intrinsic": 0.61, "Bader": 1.23}, "centre's_intrinsic_spin_population": 1.02, "dipole_moment_D": 3.87, "highest_filled_level_eV": -3.96, "orbital_gap_eV": 2.18, "zero_point_energy_kJ_per_mol": 19.1, "entropy_at_298_K_J_per_mol_K": 243, "strongest_harmonic_infrared_bands_[cm⁻¹,km/mol]": [[453, 187], [1355, 835], [1391, 652]], "atoms_Å": "La 0.000 0.000 0.000; H -0.890 -0.170 1.854; H 0.801 -1.799 -0.619"}}, {"species": "H", "name": "hydrogen atom", "formula": "H", "smiles": "[H]", "spin": "doublet", "⟨S²⟩_in_ωB97M-V": 0.75}], "run_times": ["search over shapes, conformers and spins, with the learned potential OrbMol-v2, 2 runs (3 to 4 atoms): 12 to 14 s each on 4 vCPUs (AMD EPYC).", "PBE0-D3(BJ) relaxations and vibrations, in the DFT code, 3 runs (1 to 4 atoms): 4 to 303 s each on 4 vCPUs (AMD EPYC, Intel Xeon).", "single points in four functionals, with PBE0's charges and bond orders, in the DFT code, 3 runs (1 to 4 atoms): 7 to 139 s each on 4 vCPUs (AMD EPYC, Intel Xeon).", "PBE0 single points without and with spin–orbit coupling, in the DFT code, 3 runs (1 to 4 atoms): 3 to 18 s each on 4 vCPUs (AMD EPYC).", "CCSD(T) in a triple-zeta basis, and MP2 in a quadruple-zeta one, in the DFT code (4 atoms): 12 s on 8 vCPUs (AMD EPYC).", "CCSD(T) in a triple-zeta basis, and MP2 in a quadruple-zeta one, in the DFT code, 2 runs (1 to 3 atoms): 2 to 47 s each on 4 vCPUs (AMD EPYC).", "PBE0-D3(BJ) single points of the two unrelaxed fragments, in the DFT code (3 atoms): 15 s on 4 vCPUs (AMD EPYC)."]}